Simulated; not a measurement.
{"formula": "HfZr2As3", "space_group": "Immm", "property": "Bader charges", "method": {"name": "r²SCAN, with Bader's analysis of the density", "program": "our DFT code", "known_error": "In our tests on over 100 crystals, our DFT code's and VASP's mean charges of an element differed by 0.01 e in the median, and by about 0.3 e at most, in perchlorates, where our DFT code's match a calculation with all the electrons."}, "notes": ["A Bader charge is not an oxidation state: in a salt it's usually smaller, and in an alloy it also counts how the atoms share the space.", "Our own script averages the atoms' charges, and gives any maximum of the density on a bond between two like atoms of a non-metal or metalloid to those atoms.", "Electrons between the atoms, as in an electride, count as an atom's unless the density has a maximum there.", "The values leave out spin–orbit coupling."], "values": {"mean_charges_e": {"Hf": 1.76, "Zr": 1.66, "As": -1.69}, "mean_basin_volumes_Å3": {"Hf": 14.1, "Zr": 14.5, "As": 25.9}}, "structure": {"cell": {"a": 3.843, "b": 5.442, "c": 11.547}, "sites": [["Hf", "2a", 0, 0, 0], ["Zr", "4i", 0, 0, 0.3293], ["As", "2d", 0.5, 0, 0.5], ["As", "4j", 0.5, 0, 0.1629]], "relaxed_in": "r²SCAN", "starting_structure": "a calculated one from the Alexandria database"}, "ground_state": {"method": "r²SCAN", "program": "our DFT code", "energy_above_hull_meV_per_atom": 73, "magnetic_order": "none"}, "run_times": {"this_property": ["Our DFT code, r²SCAN single point with Bader charges (6 atoms, 960 k-points): 51 s on 4 vCPUs (Intel Xeon)."]}}